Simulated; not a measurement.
{"formula": "Y2CuFeO6", "space_group": "P2_1/c", "property": "surface energy and band edges", "of": {"face": "(1 0 -1)", "termination": "2 O, with O at 0.46 Å beneath it as cut"}, "method": {"name": "r²SCAN+U (U = 2.5 eV on Fe) on a slab, with HSE06 for the band edges that are marked so", "program": "dft", "known_error": "Magnets with a gap are untested, and on ten faces of other crystals ionisation energies were on average 0.8 eV too low in r²SCAN and 0.4 eV off in HSE06, and up to 1.7 and 1.1 too low. No slab in those tests had a U."}, "notes": ["The slab was started in the crystal's magnetic order, and no other was tried at the face.", "The band edges are the crystal's own, and leave out the face's states in the gap.", "The moments are sizes, for each element's outermost atoms, however deep those lie. Each is within a sphere whose radius is about 0.4 of its atom's shortest bond, so a change in that bond at the face changes the value by that alone.", "The cut breaks 14.3 Y–O (2.24 to 2.47 Å), 4.8 Cu–O (2.00 Å) and 4.8 Fe–O (1.98 Å) bonds per nm², for the two new faces together.", "With a U, the d or f electrons at a face may have several states, and no other was sought.", "The slab is bare and stoichiometric. A learned potential (PET-OMat) chose its cut and starting positions, from which r²SCAN+U relaxed it, with its middle held. A reconstruction may have been missed.", "The remaining notes are on the crystal's structure and ground state.", "r²SCAN binds monovalent Cu in oxides too weakly against divalent Cu and the metal, by about 0.1 eV for each Cu atom in our test against measurement. So it makes Cu₂O unstable against CuO and Cu, though the real one is stable.", "r²SCAN+U can choose the wrong magnetic order, or give one to a crystal that really has none."], "caution": "Some of these results are doubtful; see the notes after them.", "values": {"surface_energy_J_per_m2": 1.52, "ionisation_energy_eV": 5.83, "electron_affinity_eV": 4.98, "ionisation_energy_hse06_eV": 6.3, "electron_affinity_hse06_eV": 4.63, "gap_at_face_eV": 0.51, "filled_surface_states_above_valence_top_eV": 0.24, "empty_surface_states_below_conduction_bottom_eV": 0.1, "tensile_surface_stress_averaged_over_directions_N_per_m": 2.6, "outer_atoms_move_out_from_slab_middle_A": {"O": -0.2}, "moment_within_spheres_of_topmost_atoms_μB": {"Cu": 0.18, "Fe": 3.66}, "their_moment_within_spheres_in_the_crystal_μB": {"Cu": 0.91, "Fe": 3.8}}, "structure": {"cell": {"a": 5.246, "b": 5.57, "c": 9.153, "beta": 124.63}, "sites": [["Y", "4e", 0.2309, 0.0713, 0.7497], ["Cu", "2a", 0, 0, 0], ["Fe", "2d", 0.5, 0, 0.5], ["O", "4e", 0.1411, 0.1955, 0.4463], ["O", "4e", 0.2523, 0.6984, 0.445], ["O", "4e", 0.3563, 0.0351, 0.25]], "relaxed_in": "r²SCAN+U (U = 2.5 eV on Fe)", "starting_structure": "a calculated one from the Alexandria database", "slab": {"atoms": 60, "thickness_A": 15.7, "surface_cell": {"a": 5.57, "b": 7.53, "gamma": 90.0}}}, "ground_state": {"method": "r²SCAN+U", "program": "dft", "energy_above_hull_meV_per_atom": 8, "magnetic_order": "ferrimagnetic"}, "notes_on_the_results": {"notes": ["Another cut of this face, which the learned potential puts about as low or lower, wasn't calculated to the end or failed a check.", "The remaining notes are on the crystal's structure and ground state.", "The crystal has moments on Cu, which has no U, and in our tests on such compounds the gap in r²SCAN+U was typically a third of HSE06's."]}, "run_times": {"this_property": ["The learned potential PET-OMat, first guess at the structure, which DFT may not use (20 atoms): 10 s on 4 vCPUs (AMD EPYC).", "The learned potential PET-OMat, screening and relaxations of candidate slabs, 4 runs: from 88 s (at most 96 atoms, 1 face) to 8.7 min (at most 96 atoms, 14 faces) on 16 vCPUs, summing to 15 min.", "r²SCAN+U relaxation in a fixed cell, 10 runs (spin-polarised, cell with vacuum): from 45 s (40 atoms, 15 k-points, 6 steps) to 5.5 min (80 atoms, 9 k-points, 8 steps) on 16 vCPUs, summing to 26 min.", "r²SCAN+U single point, 18 runs (spin-polarised): from 13 s (20 atoms, 168 k-points) to 3.5 min (120 atoms, 12 k-points, cell with vacuum) on 16 vCPUs, summing to 22 min.", "r²SCAN+U single point with band energies, 6 runs (spin-polarised): from 12 s (20 atoms, 96 k-points, bands at 1 k-point) to 6.7 min (120 atoms, 12 k-points, bands at 17 k-points, cell with vacuum) on 16 vCPUs, summing to 20 min.", "r²SCAN+U single point with band energies (20 atoms, 36 k-points, bands at 1 k-point, spin-polarised): 16 s on 4 vCPUs (AMD EPYC).", "HSE06 single point with band energies (20 atoms, 36 k-points, bands at 6 k-points, spin-polarised): 53 s on 16 vCPUs (Intel Xeon).", "HSE06 single point, 5 runs (spin-polarised, cell with vacuum): from 3.3 min (40 atoms, 9 k-points) to 14 min (80 atoms, 6 k-points) on 16 vCPUs, summing to 42 min.", "Together these used 34 vCPU-hours.", "These runs were for 5 cuts of its faces together."]}}